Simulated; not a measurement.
{"formula": "NiNb2O6", "space_group": "P321", "property": "relaxed structure and formation energy", "method": {"name": "r²SCAN+U (U = 2.4 eV on Ni)", "program": "dft", "known_error": "On oxides and halides with a U in our tests, it missed measured formation enthalpies by 0.03 eV per atom and volumes by 1% on average. Its competing phases and elements may have used one too. Put on one zero, their energies agreed within 0.13 meV per atom in nine of ten, but about one magnetic run in fifty ended in another state."}, "notes": ["A learned potential took the relaxation's first steps, and DFT finished it. No distortion of lower symmetry was looked for, except any that an order of spins or orbitals brings, so the crystal may be unstable against one.", "The hull is built from a list of measured and predicted phases of these elements, in the same method. Most of those were relaxed by a learned potential and then loosely by DFT, which in a few left the potential's cell as it was.", "The energies of the metals with a U, and of O₂, F₂ and Cl₂, each have a shift that is fitted to measured formation enthalpies.", "A label such as Ni1 counts that element's sites, in the structure's order.", "The formation energy is relative to Ni's fitted energy, bcc Nb and O₂'s fitted energy.", "Its gap is called direct or indirect in the zone of the magnetic cell, which is twice as large as the crystal's primitive cell and folds its bands.", "In our tests on oxides of divalent Mn or Ni, the gap in r²SCAN with a U was mostly too narrow, by up to 1.8 eV.", "r²SCAN+U can choose the wrong magnetic order, or give one to a crystal that really has none."], "structure": {"cell": {"a": 8.652, "c": 4.584}, "sites": [["Ni", "1a", 0, 0, 0], ["Ni", "2d", "1/3", "2/3", 0.4912], ["Nb", "3e", 0.6305, 0, 0], ["Nb", "3f", 0.2961, 0, 0.5], ["O", "6g", 0.1043, 0.5441, 0.7381], ["O", "6g", 0.1089, 0.881, 0.7632], ["O", "6g", 0.2115, 0.7794, 0.2563]], "relaxed_in": "r²SCAN+U (U = 2.4 eV on Ni)", "before_relaxation": {"source": "a calculated one from the Alexandria database", "space_group": "P321", "cell": {"a": 8.777, "c": 4.636}, "sites": [["Ni", "1a", 0, 0, 0], ["Ni", "2d", "1/3", "2/3", 0.4906], ["Nb", "3e", 0.6302, 0, 0], ["Nb", "3f", 0.2953, 0, 0.5], ["O", "6g", 0.1048, 0.5444, 0.7377], ["O", "6g", 0.1084, 0.8816, 0.7642], ["O", "6g", 0.2115, 0.7791, 0.2573]]}}, "values": {"formation_energy_eV_per_atom": -2.633, "energy_above_hull_meV_per_atom": 17, "band_gap_eV": 2.9, "gap_is_direct": false, "least_direct_gap_eV": 3.03, "density_g_per_cm3": 5.71, "volume_Å3_per_atom": 11.0, "magnetic_order": "antiferromagnetic", "kind_of_order_is_decided_in_this_method": true, "net_moment_μB_per_formula_unit": 0.0, "dimensions_of_bonding": 3, "is_polar": false, "nearest_neighbours_Å": {"Nb–O": 1.86, "Ni–O": 2.02}, "neighbours": {"Ni1": "6 O at 2.02 Å [NiO₆ octahedron, angles 84 to 94°]", "Ni2": "6 O at 2.06 Å [NiO₆ octahedron, angles 85 to 95°]", "Nb1 and Nb2": "6 O at 1.86 to 2.17 Å [NbO₆ octahedron, uneven bonds, angles 77 to 107°]", "O1 and O2": "2 Nb (1 at 1.86 to 1.87 and 1 at 2.16 to 2.17 Å) and 1 Ni at 2.02 to 2.06 Å", "O3": "2 Nb at 2.01 Å and 1 Ni at 2.06 Å"}, "shortest_distances_of_other_pairs_Å": {"Ni–Nb": 3.06, "Nb–Nb": 3.69}, "lowest_mixture_of_other_formulas": [{"formula": "Nb2O5", "space_group": "C2/c", "share_of_atoms": 0.583, "formation_energy_eV_per_atom": -2.995, "structure_is_from": "the Materials Project"}, {"formula": "Ni4Nb2O9", "space_group": "Pbcn", "share_of_atoms": 0.417, "formation_energy_eV_per_atom": -2.071, "structure_is_from": "the Materials Project"}], "energy_above_that_mixture_meV_per_atom": -24}, "measured": ["Measured on NiNb2O6 (columbite-type orthorhombic, Pbcn): band gap 2.2 eV.", "Measured on Nb2NiO6 (Pbcn): volume 11.09 Å³/atom (diffraction).", "Measured on Nb2NiO6 (Pbcn): volume 11.16 Å³/atom (diffraction)."], "notes_on_the_results": {"notes": ["Through its 6 O, each Ni shares edges with 3 Nb, and corners with 6 Nb. Through its 6 O, Nb1 shares an edge with 1 Ni, and corners with 4 Ni and 6 Nb (Nb–O–Nb 133 to 136°). Through its 6 O, Nb2 shares edges with 2 Ni, and corners with 2 Ni and 6 Nb (Nb–O–Nb 133 to 136°).", "The crystal lies 17 meV per atom above another structure of this formula, a measured one (COD 2002316) in space group Pbcn. That structure has a formation energy of −2.650 eV per atom and 11.2 Å³ per atom, and is listed with 36 atoms in its primitive cell. On its own mesh of k-points, that structure's gap is 3.2 eV in r²SCAN+U (a full calculation may find another magnetic order, and a gap that differs by about 1 eV).", "Occupations of the d shells' natural orbitals, out of 1 for each spin, with U = 2.4 eV on Ni: Ni1, majority 1.00 × 3, 0.99 × 2 and minority 0.99 × 3, 0.15 × 2; Ni2, majority 1.00 × 3, 0.99 × 2 and minority 0.99 × 3, 0.15 × 2."]}, "run_times": {"relaxation_and_ground_state": ["The learned potential PET-OMat, first guess at the structure, which DFT may not use (27 atoms): 13 s on 4 vCPUs (AMD EPYC).", "r²SCAN+U single point, 6 runs (27 atoms): from 18 s (36 k-points, light settings) to 39 s (36 k-points, spin-polarised) on 4 vCPUs (AMD EPYC), summing to 2.9 min.", "r²SCAN+U single point, 12 runs (spin-polarised): from 14 s (27 atoms, 72 k-points, light settings) to 81 s (54 atoms, 100 k-points) on 16 vCPUs (AMD EPYC), summing to 7.2 min.", "r²SCAN+U relaxation (27 atoms, 36 k-points, spin-polarised, 5 steps): 24 s on 16 vCPUs (AMD EPYC).", "r²SCAN+U single point with band energies, 3 runs (54 atoms, 100 k-points, spin-polarised): from 96 s (bands at 9 k-points) to 3.2 min (bands at 50 k-points) on 16 vCPUs (AMD EPYC), summing to 7.8 min.", "Together these used 4.3 vCPU-hours."]}}